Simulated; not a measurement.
{"formula": "Rb2TlVSe4", "space_group": "I-42m", "property": "spin–orbit splittings at the band edges", "method": {"name": "r²SCAN with spin–orbit coupling", "program": "dft", "known_error": "In our tests on 11 semiconductors with no atom heavier than tellurium, r²SCAN's split-off energies were typically 5% under the measured ones (in Carrier and Wei, arXiv:cond-mat/0403409), while its gaps are usually too narrow, and its spin splittings have had only one test against measurement (Sakano et al., arXiv:1205.3005)."}, "notes": ["The bands, and so the gap, were made self-consistent with spin–orbit coupling, with no atom moved.", "Coordinates of k are in the reciprocal axes of the conventional cell.", "The remaining notes are on the crystal's structure and ground state.", "The gap in r²SCAN+rVV10 is typically 20 to 30% too narrow, by our tests."], "values": {"r²SCAN_gap_without_the_coupling_eV": 1.58, "r²SCAN_gap_with_the_coupling_eV": 1.56, "valence_top_at": "near k = (0.42, 0, 0.54)", "conduction_bottom_at": "zone-boundary point k = (1, 0, 0)", "valence_spin_splitting_meV": 12, "valence_spin_splitting_coefficient_α_eV_Å": 0.1, "conduction_spin_splitting_meV": 0, "conduction_spin_splitting_coefficient_α_eV_Å": "under 0.05"}, "structure": {"cell": {"a": 8.121, "c": 7.676}, "sites": [["Rb", "4c", 0, 0.5, 0], ["Tl", "2a", 0, 0, 0], ["V", "2b", 0, 0, 0.5], ["Se", "8i", 0.1582, 0.1582, 0.3187]], "relaxed_in": "r²SCAN+rVV10", "starting_structure": "a calculated one from the Open Quantum Materials Database"}, "ground_state": {"method": "r²SCAN+rVV10", "program": "dft", "energy_above_hull_meV_per_atom": 26, "magnetic_order": "none"}, "notes_on_the_results": {"notes": ["Without the coupling, neither edge is a threefold level that lies clear of the other bands, so no split-off energy is given.", "Spins at the valence edge: the band's two branches lie 12 meV apart. The edge lies 0.073 Å⁻¹ from the zone-boundary point k = (0.5, 0, 0.5), where time reversal makes them meet, and 1.8 meV higher than the band there. Near that point they part by 2αk, with a linear coefficient α of 0.10 eV Å along [2 0 1], 0.07 along [1 0 −2], and next to nothing at right angles to both. The spins turn the opposite way to k as k goes round the point, in Dresselhaus's pattern. Their component along any one axis makes up at most 64% of their squared length, with each direction of k weighted by its splitting squared. The points that are equivalent to it, or nearly, have other axes, and over them all the share is 60%. Rashba's pattern makes up 2% of the spins' squared length, with the same weights.", "Spins at the conduction edge: the band's two branches lie within 1 meV of each other. Near the zone-boundary point k = (1, 0, 0) they have no splitting that is linear in k, or one with a coefficient under 0.05 eV Å. The fit gives about 0.018, which is too small to be resolved here."]}, "run_times": {"this_property": ["r²SCAN single point, 2 runs (8 atoms): 12 s (32 k-points) and 24 s (192 k-points) on 4 vCPUs (Intel Xeon).", "r²SCAN single point with band energies, 2 runs (8 atoms, 32 k-points): 14 s (bands at 9 k-points) and 18 s (bands at 35 k-points) on 4 vCPUs (Intel Xeon).", "r²SCAN+SOC single point with band energies (8 atoms, 32 k-points, with a search for the band edges over many further k-points): 39 s on 16 vCPUs (Intel Xeon).", "Together these used 15 vCPU-minutes."]}}